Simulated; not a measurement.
{"formula": "Ca2AlSi2", "space_group": "Immm", "property": "orbital make-up of the electronic states", "method": {"name": "r²SCAN, with Löwdin's projections of the states", "program": "our DFT code", "known_error": "In our tests on 61 crystals, our DFT code and VASP agreed within 0.05 eV on a centre and 1 point on a share nine times in ten, but another choice of orbitals often changes a share by 10 to 60% of itself, and typically moves a centre by 0.1 eV, or by 0.3 for an early metal's d and 0.7 for a metal's p."}, "notes": ["Our DFT code projects the states on free atoms' orbitals, made orthogonal by Löwdin's method, and our own script averages over energy, so counts and shares are approximate.", "A shell's centre is the mean energy of the middle 80% of its filled states, over all its element's atoms, and its marks are the means around their 10% and 90% points. Its count includes its share of the bonds, so a formally empty shell has one too.", "Energies are from the Fermi level, and states are counted down to −17 eV. A shell may have gaps between its marks, so its centre is a mean and needn't be a level. Weight in a distant band can pull a mark far out, and the centre too.", "Densities of states are of both spins, and are converged to about 5%, except beside narrow peaks and in dips. Those at the Fermi level are averaged over about 0.1 eV, so beside a steep edge they take in its tail.", "The rest of the states lies in shells that aren't named, such as most elements' outer s, or in no orbital, as between the atoms. Most metals' empty p shells aren't projected on, so their neighbours' counts and shares take in part of that weight.", "The empty d shell of Ca is projected on for the shares, and not for the counts.", "The d shell of Ca is wide enough to take in part of the neighbours' states, so its weight at the Fermi level can be too high."], "values": {"filled_shells": {"Al 3p": {"electrons_per_atom": 2.6, "centre_eV": -3.04, "lower_mark_eV": -8.3, "upper_mark_eV": -0.6}, "Si 3p": {"electrons_per_atom": 3.5, "centre_eV": -2.65, "lower_mark_eV": -6.3, "upper_mark_eV": -0.6}}, "states_at_the_fermi_level_per_eV_per_atom": 0.36, "mean_states_per_eV_per_atom_in_ranges_from_the_fermi_level": {"−1.5 to 0 eV": 0.47, "−0.3 to 0 eV": 0.39, "0 to 0.3 eV": 0.38, "0 to 1.5 eV": 0.39}, "shares_at_the_fermi_level_percent": {"Ca 3d": 40, "Si 3p": 28, "Al 3p": 14, "the rest": 18}, "states_at_the_fermi_level_per_eV_per_atom_of_its_element": {"Ca 3d": 0.36, "Al 3p": 0.25, "Si 3p": 0.25}}, "structure": {"cell": {"a": 4.117, "b": 5.706, "c": 9.23}, "sites": [["Ca", "4i", 0, 0, 0.2903], ["Al", "2b", 0, 0.5, 0.5], ["Si", "4g", 0, 0.2874, 0]], "relaxed_in": "r²SCAN", "starting_structure": "a calculated one from the Alexandria database"}, "ground_state": {"method": "r²SCAN", "program": "our DFT code", "energy_above_hull_meV_per_atom": 74, "magnetic_order": "none"}, "notes_on_the_results": {"notes": ["Within 1.5 eV of the Fermi level the density of states, per eV and atom and averaged over about 0.1 eV, is highest (0.62) at −1.05 eV. Within 1.5 eV of the Fermi level it is lowest (0.26) at +1.45 eV.", "The remaining notes are on the crystal's structure and ground state.", "Another structure of this formula, one from Alexandria in space group P4/mbm, lies 19 meV per atom below the crystal."]}, "run_times": {"this_property": ["Our DFT code, r²SCAN single point with density of states, 2 runs (5 atoms, 10×10×10 k-mesh, 18×18×18 k-mesh for the density of states): 10 to 19 s each on 16 vCPUs.", "Of these, the runs added for the analysis of the shells (methods run: r²SCAN) used 5.1 vCPU-minutes.", "Of these, the runs added for the analysis of the Fermi level (methods run: r²SCAN) used 2.7 vCPU-minutes.", "A calculation may also rest on runs that weren't added for it."]}}